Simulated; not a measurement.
{"formula": "MoBr3", "space_group": "P6_3/mcm", "property": "magnetocrystalline anisotropy and orbital moments", "method": {"name": "r²SCAN with spin–orbit coupling, in the projected form, by second variation, without the spins' canting", "program": "dft", "known_error": "On insulators with first-row d³ or high-spin d⁵ ions in our tests, it missed the measured anisotropy by up to 0.35 meV per magnetic atom. On eight of those in the DFT code, second variation missed by up to 0.13 meV, which was half of that crystal's measured value, and gave the wrong sign for one with a tiny anisotropy. r²SCAN has no unique form for spins that can tilt. On 60 random magnets with small cells, in the DFT code but with older PAW data and coarser k-meshes, the spin–orbit part in its multicollinear form, which we trust less, differed from the projected form's by a median of 21%, and had the other sign for 6."}, "notes": ["Spin–orbit coupling is added to the collinear state by second variation. In r²SCAN the spin moments within atomic spheres are Mo ±2.07 μB. This calculation leaves out the U, so its moments and gap differ from the ground state's. Without spin–orbit coupling, and on a rough k-mesh, the gap is about 2.2 eV.", "With 4d and 5d ions we have set three insulators against measurements, whose sizes are uncertain by a factor of two or three. For SrRu₂O₆ and NaOsO₃ r²SCAN gave the measured easy axis, but a smaller size, by up to about five times, or fifteen with canting left out. For (NH₄)₂ReF₆, with rubidium standing in for its ammonium, it gave about twice the size that a powder's susceptibility suggests, and the other sign.", "The anisotropy is for 0 K, and includes the dipolar energy. We haven't tested the orbital moments against measurements.", "The remaining notes are on the crystal's structure and ground state.", "A real form can lie above another if it is made at high pressure or temperature. DFT can also misrank two forms, as r²SCAN puts rutile above anatase, and hcp Co above bcc.", "r²SCAN+U+rVV10 can choose the wrong magnetic order, or give one to a crystal that really has none."], "caution": "The crystal's structure or ground state is in some doubt; see the notes after the results.", "values": {"anisotropy_constant_MJ_per_m3": -0.55, "anisotropy_energy_meV_per_magnetic_atom": -0.41, "easy_plane_at_right_angles_to": "c", "direction_is_clear_of_the_known_error": true, "orbital_moments_μB": {"spins along c": {"Mo": -0.012}, "spins along a": {"Mo": -0.011}}}, "structure": {"cell": {"a": 6.557, "c": 6.422}, "sites": [["Mo", "2b", 0, 0, 0], ["Br", "6g", 0.3158, 0, 0.25]], "relaxed_in": "r²SCAN+U+rVV10 (U = 2.7 eV on Mo)", "starting_structure": "a calculated one from the Materials Project"}, "ground_state": {"method": "r²SCAN+U+rVV10", "program": "dft", "energy_above_hull_meV_per_atom": 31, "magnetic_order": "antiferromagnetic"}, "notes_on_the_results": {"notes": ["In the calculated order, spins are opposed in all of the Mo–Mo pairs at 3.21 Å. The real crystal's pattern can be another.", "The spins lie in the plane at right angles to c. Along c they cost 0.41 meV per magnetic atom more, so K = −0.55 MJ/m³.", "In meV per magnetic atom, the energy along a less that along c is made of −0.384 from spin–orbit coupling in second variation and −0.028 from the dipolar fields between the atoms (without a sample's shape). Half the change in each element's spin–orbit energy is Mo −0.315, Br −0.078. That splits what two elements cause together equally between them, and would add up to the first part if second order were exact.", "Orbital moments are means over a site's atoms, projected on orthogonalised (Löwdin) atomic orbitals, in second variation, and positive where parallel to the atom's spin.", "The dipolar part is summed over the spin density of the run without spin–orbit coupling. It leaves out each atom's field on itself, taking an atom to be all the points that lie nearest to it. With touching spheres as the atoms, it would be −0.030 meV per magnetic atom, in place of −0.028.", "In its projected form, r²SCAN sees the spin density only along the direction that is being tested, so a tilt of the spins away from that direction has no exchange field. Symmetry lets the spins cant when they lie along some of these directions. The projected form leaves out the energy of that canting, which can exceed the whole anisotropy, and reverse its sign. Second variation in the multicollinear form, which includes canting but can also give an ion a false anisotropy, above all one of spin ½, would make the whole energy along a less that along c −0.41 meV per magnetic atom, in place of −0.41.", "The finest k-mesh has 512 points, with a smearing of 0.05 eV. The directions are compared by their free energies at that smearing. The PAW data and the cutoff, of 495 eV, are the defaults of the DFT code.", "The remaining notes are on the crystal's structure and ground state.", "The crystal's relaxation moved far from the starting structure.", "The crystal lies 31 meV per atom above another structure of this formula, one built by analogy with a form of CrBr₃, in space group R-3.", "A U works against bonds between atoms of Mo or W, and favours moments in their place. In this crystal, atoms of Mo or W have moments, and their polyhedra share edges or faces. Not all such neighbours really bond. But if these do, their moments, their couplings and the gap may be false, and a form with shorter bonds may be more stable.", "The gap in r²SCAN+U+rVV10 may be too narrow, but a U on Mo or W can also open a gap in a crystal that is really a metal."]}, "run_times": {"this_property": ["r²SCAN single point (8 atoms, 4×4×4 k-mesh, spin-polarised): 10 s on 4 vCPUs (Intel Xeon).", "NumPy and SciPy, dipolar sum over the spin density: 6 s on 4 vCPUs (Intel Xeon).", "r²SCAN single point with force-theorem magnetic anisotropy, continued from the converged state, 2 runs (8 atoms, 4×4×4 k-mesh, 8×8×8 k-mesh for the non-self-consistent bands, spin-polarised): 62 to 79 s each on 4 vCPUs (Intel Xeon).", "Together these used 10 vCPU-minutes."]}}